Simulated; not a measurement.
{"formula": "VBSe3", "space_group": "R-3", "property": "electric field gradients and quadrupole couplings", "method": {"name": "r²SCAN+rVV10", "program": "dft", "known_error": "In our tests on 74 crystals, none a known magnet or with a U, 83 quadrupole couplings lay typically 10% from the measured ones, but small ones can be far off, and in four salts with nearly degenerate d orbitals Fe's Mössbauer splittings were mostly 1.6 to 3 times too large."}, "notes": ["The gradients are for atoms at rest. Vzz is the tensor's principal value of largest size. A coupling is the size of eQVzz/h, for the isotope's tabulated quadrupole moment Q (Stone, IAEA, INDC(NDS)-0833, 2021).", "The gradients are those of the magnetic state, whose order, uneven filling of the orbitals or slight distortion can give a site a gradient or an asymmetry that the structure's symmetry forbids. Where it makes a site's atoms differ, the largest is given. An NQR line leaves out the hyperfine field of that order, which would split it.", "The remaining notes are on the crystal's structure and ground state.", "Without a U, r²SCAN+rVV10 can turn an insulating sulfide or selenide with moments into a metal, as r²SCAN did GaV₄S₈ in our tests, though most such metals had no gap in HSE06 either.", "r²SCAN+rVV10 can give a metal moments that are too large, or that the real one lacks, and can choose the wrong order."], "caution": "Some of these results are doubtful; see the notes after them.", "values": {"sites": {"V": {"Vzz_1e21_V_per_m2": 1.61, "asymmetry": 0.0, "isotope": "51V", "quadrupole_coupling_size_MHz": 2.02, "highest_NQR_line_MHz": 0.433}, "B": {"Vzz_1e21_V_per_m2": -1.21, "asymmetry": 0.0, "Vzz_axis": "along c (towards a neighbouring B)", "isotope": "11B", "quadrupole_coupling_size_MHz": 1.19, "highest_NQR_line_MHz": 0.593}, "Se": {"Vzz_1e21_V_per_m2": 8.88, "asymmetry": 0.69}}}, "structure": {"cell": {"a": 6.017, "c": 17.923}, "sites": [["V", "6c", 0, 0, 0.1669], ["B", "6c", 0, 0, 0.4522], ["Se", "18f", 0.0008, 0.323, 0.5834]], "relaxed_in": "r²SCAN+rVV10", "starting_structure": "a calculated one from the Alexandria database"}, "ground_state": {"method": "r²SCAN+rVV10", "program": "dft", "energy_above_hull_meV_per_atom": 67, "magnetic_order": "ferromagnetic", "kind_of_order_is_decided_in_this_method": false}, "notes_on_the_results": {"notes": ["By Löwdin's projections, B's p orbital along the axis of Vzz holds 0.88 electrons, and the two across it 0.76 each on average. These counts move charge from anions to cations, so they compare only between sites with like neighbours, and to about 0.03 electron. In our tests an imbalance of under 0.2 electron followed the gradient poorly.", "At V and Se, a coarser mesh of k-points may change the gradient by up to a quarter, or by 0.04 × 10²¹ V/m² where it is small.", "The remaining notes are on the crystal's structure and ground state.", "The magnetic order is undecided, since the lowest states are too close to rank with confidence."]}, "run_times": {"this_property": ["r²SCAN+rVV10 single point with electric field gradients, 2 runs (10 atoms, spin-polarised): 68 s (11×11×11 k-mesh) and 1.8 min (2,560 k-points) on 16 vCPUs (AMD EPYC).", "r²SCAN+rVV10 single point (10 atoms, 8×8×8 k-mesh, spin-polarised): 39 s on 16 vCPUs (AMD EPYC).", "Together these used 57 vCPU-minutes."]}}